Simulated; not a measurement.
{"formula": "RbCl", "space_group": "Fm-3m", "property": "the optical frequencies, with the atoms that move in each", "method": {"name": "lattice dynamics at Γ, starting from the crystal as relaxed in vdW-DF-cx", "program": "VASP 6.6.1", "run_in": "vdW-DF-cx", "as_run": ["VASP calculated the vibrations at Γ from displacements in vdW-DF-cx, for the relaxed crystal."], "in_general": "The harmonic frequencies at the zone centre of the primitive cell are calculated in the ground state's own method and magnetic order, for a metal or an insulator. They leave out the longitudinal shift, anharmonicity and the rest of the zone, so they can't show that a crystal is stable. Against 15 or more crystals' measurements, r²SCAN's and HSE06's highest frequency was typically 2 or 3% off, more if soft. Our DFT code gives the force constants, or VASP the forces on displaced atoms, from which our own scripts take them. The scripts impose the crystal's symmetry and the acoustic sum rule, and find the modes."}, "notes": ["VASP calculated the vibrations at Γ from displacements in vdW-DF-cx, for the relaxed crystal."], "structure": {"cell": {"a": 6.589}, "sites": [["Rb", "4a", 0, 0, 0], ["Cl", "4b", 0.5, 0.5, 0.5]], "relaxed_in": "vdW-DF-cx", "starting_structure": "a measured one from the Crystallography Open Database"}, "values": {"lowest_optical_vibration_at_Γ_in_cm⁻¹": 115, "highest_vibration_at_Γ_without_the_longitudinal_shift_in_cm⁻¹": 115}, "notes_on_the_results": {"notes": ["Optical vibrations at Γ in cm⁻¹: 115 (×3). Its kinetic energy is 71% Cl and 29% Rb. In a polar crystal these are the transverse frequencies.", "Each element's frequency in cm⁻¹, if one of its atoms moved in every primitive cell, all in step, with the other atoms held, as a root mean square over sites and directions: Rb 63 and Cl 97. The root mean square of all the frequencies at Γ, with the three acoustic ones as zero, is 82 cm⁻¹."]}, "run_times": {"this_calculation": ["VASP, vdW-DF-cx forces in one displaced cell for Γ phonons, 2 runs (2 atoms, 5×5×5 k-mesh): 23 to 28 s each on 16 vCPUs."]}}